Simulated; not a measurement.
{"formula": "CaIn2ZrO6", "space_group": "R3", "property": "second-order optical susceptibility", "method": {"name": "r²SCAN perturbation theory to third order, for the electrons at low frequency with the ions held", "program": "The DFT code, with our own scripts for the figures over directions", "known_error": "In our tests on 17 crystals with gaps over 1.5 eV in r²SCAN, a main entry was typically 15% from the one measured with infrared light and at worst 3 times it, in NaNO₂, and small entries were far rougher."}, "notes": ["The response has local fields but no excitons, and keeps r²SCAN's own gap, which is about 3.4 eV on its k-mesh, though a mesh can miss the band edges.", "d is half of χ⁽²⁾, in Voigt's notation with x along a and z along c. Symmetry, and Kleinman's at low frequency, gives the entries that aren't listed, and all change sign in the inverted crystal.", "A powder's d is Kurtz and Perry's root mean square over orientations, which ignores phase matching. The largest d is a size, without its sign.", "Miller's ratio is the powder's d over the cube of the mean linear susceptibility.", "The remaining notes are on the crystal's structure and ground state.", "The gap in r²SCAN is typically 20 to 30% too narrow, by our tests."], "structure": {"cell": {"a": 5.564, "c": 14.743}, "sites": [["Ca", "3a", 0, 0, 0], ["In", "3a", 0, 0, 0.2178], ["In", "3a", 0, 0, 0.7195], ["Zr", "3a", 0, 0, 0.5087], ["O", "9b", 0.0051, 0.3155, 0.1171], ["O", "9b", 0.0658, 0.6928, 0.2772]], "relaxed_in": "r²SCAN", "starting_structure": "a calculated one from the Alexandria database"}, "values": {"powder_d_pm_per_V": 1.56, "largest_d_with_pump_and_harmonic_polarised_alike_pm_per_V": 2.26, "light_polarised_for_that_d": "at θ = 85° from z and φ = −10° from x", "d_pm_per_V": {"d11": 1.95, "d22": 1.1, "d33": -0.27, "d31": 0.18}, "refractive_indices_for_light_polarised": {"across c": 2.055, "along c": 1.997}, "miller_ratio_pm_per_V": 0.05}, "ground_state": {"method": "r²SCAN", "program": "dft", "energy_above_hull_meV_per_atom": 62, "magnetic_order": "none"}, "run_times": {"this_property": ["r²SCAN DFPT Raman tensors and χ⁽²⁾ with their ground state (10 atoms, 3×3×3 k-mesh, 5×5×5 k-mesh for the density and further k-points of its own for the field's response): 68 s on 16 vCPUs (Intel Xeon)."]}}